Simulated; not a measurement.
{"formula": "Sc3Si", "space_group": "P4_2/n", "property": "surface energy and work function", "of": {"face": "(0 0 1)", "termination": "2 Sc, with ScSi at 1.06 Å beneath it as cut"}, "method": {"name": "r²SCAN on a slab", "program": "dft"}, "notes": ["The cut breaks 32.7 Sc–Sc (3.10 to 3.66 Å) and 13.1 Sc–Si (2.85 to 2.92 Å) bonds per nm², for the two new faces together.", "The slab is bare and stoichiometric. A learned potential (PET-OMat) chose its cut and starting positions, from which r²SCAN relaxed it."], "caution": "Some of these results are doubtful; see the notes after them.", "values": {"surface_energy_J_per_m2": null, "work_function_eV": null}, "structure": {"origin_choice": 2, "cell": {"a": 11.06, "c": 5.64}, "sites": [["Sc", "8g", 0.034, 0.5834, 0.2279], ["Sc", "8g", 0.1114, 0.2106, 0.0313], ["Sc", "8g", 0.1344, 0.6651, 0.7147], ["Si", "8g", 0.0484, 0.2006, 0.5341]], "relaxed_in": "r²SCAN", "starting_structure": "a calculated one from the Alexandria database", "slab": {"atoms": 64, "thickness_A": 11.3, "surface_cell": {"a": 11.06, "b": 11.06, "gamma": 90.0}}}, "ground_state": {"method": "r²SCAN", "program": "dft", "energy_above_hull_meV_per_atom": 36, "magnetic_order": "ferromagnetic", "kind_of_order_is_decided_in_this_method": false}, "notes_on_the_results": {"notes": ["The slab, or the cell that it's set against, may not have kept the crystal's state of spins and orbitals. So its figures are unreliable, and none is given as a value.", "The remaining notes are on the crystal's structure and ground state.", "The magnetic order is undecided, since the lowest states are too close to rank with confidence. DFT often gives a metal weak moments that the real one lacks, so this one's may not be real."], "on_the_method": {"known_error": "None applies, since it gives no value."}}, "run_times": {"this_property": ["The learned potential PET-OMat, first guess at the structure, which DFT may not use (32 atoms): 11 s on 4 vCPUs (AMD EPYC).", "The learned potential PET-OMat, screening and relaxations of candidate slabs, 4 runs (at most 96 atoms): from 46 s (1 face) to 3.5 min (12 faces) on 16 vCPUs, summing to 7.0 min.", "r²SCAN relaxation in a fixed cell (64 atoms, 21 k-points, spin-polarised, cell with vacuum, 5 steps): 15 s on one H100 GPU.", "r²SCAN relaxation in a fixed cell, 3 runs (spin-polarised, cell with vacuum): from 5.7 min (32 atoms, 28 k-points, 6 steps) to 11 min (64 atoms, 16 k-points, 8 steps) on 16 vCPUs, summing to 22 min.", "r²SCAN single point, 7 runs (spin-polarised): from 2.6 min (32 atoms, 300 k-points) to 10 min (64 atoms, 25 k-points, cell with vacuum) on 16 vCPUs, summing to 42 min.", "Together these used 19 vCPU-hours and 15 s of an H100.", "These runs were for 4 cuts of its faces together."]}}